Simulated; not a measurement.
{"formula": "SrSnCl4", "space_group": "I-4m2", "property": "orbital make-up of the electronic states", "method": {"name": "r²SCAN+rVV10, with Löwdin's projections of the states", "program": "our DFT code", "known_error": "In our tests on 61 crystals, our DFT code and VASP agreed within 0.05 eV on a centre and 1 point on a share nine times in ten, but another choice of orbitals often changes a share by 10 to 60% of itself, and typically moves a centre by 0.1 eV, or by 0.3 for an early metal's d and 0.7 for a metal's p."}, "notes": ["Our DFT code projects the states on free atoms' orbitals, made orthogonal by Löwdin's method, and our own script averages over energy, so counts and shares are approximate.", "A shell's centre is the mean energy of the middle 80% of its filled states, over all its element's atoms, and its marks are the means around their 10% and 90% points. Its count includes its share of the bonds, so a formally empty shell has one too.", "Energies are from the valence-band top, and states are counted down to −17 eV. A shell may have gaps between its marks, so its centre is a mean and needn't be a level. Weight in a distant band can pull a mark far out, and the centre too.", "The shares of the highest filled and the lowest empty state are means over any states that are degenerate with them. Those within 0.3 eV can differ, since a flatter band nearby can outweigh that state.", "The rest of the states lies in shells that aren't named, such as most elements' outer s, or in no orbital, as between the atoms. Most metals' empty p shells aren't projected on, so their neighbours' counts and shares take in part of that weight.", "The empty d shell of Sr is projected on for the shares, and not for the counts.", "The d shell of Sr is wide enough to take in part of the neighbours' states, so its weight in the filled states can be too high.", "These states are calculated without spin–orbit coupling, which would split Sn 5p.", "The remaining notes are on the crystal's structure and ground state.", "The gap of a halide in r²SCAN+rVV10 is typically 25 to 35% too narrow, by our tests.", "With spin–orbit coupling a gap in r²SCAN+rVV10 is usually too narrow, so it needn't be nearer the real one than the gap without."], "structure": {"cell": {"a": 5.652, "c": 12.87}, "sites": [["Sr", "2a", 0, 0, 0], ["Sn", "2c", 0, 0.5, 0.25], ["Cl", "4e", 0, 0, 0.226], ["Cl", "4f", 0, 0.5, 0.0304]], "relaxed_in": "r²SCAN+rVV10", "starting_structure": "a calculated one from the Alexandria database"}, "values": {"filled_shells": {"Sn 5s": {"electrons_per_atom": 1.9, "centre_eV": -5.24, "lower_mark_eV": -8.1, "upper_mark_eV": -0.8}, "Sn 5p": {"electrons_per_atom": 1.3, "centre_eV": null, "lower_mark_eV": null, "upper_mark_eV": -2.8}, "Cl 3p": {"electrons_per_atom": 5.6, "centre_eV": -3.18, "lower_mark_eV": -4.4, "upper_mark_eV": -2.3}}, "shares_within_0.3_eV_of_the_valence_band_top_percent": {"Cl 3p": 53, "Sn 5s": 40, "Sn 5p": 3, "Sr 4d": 2, "the rest": 1}, "shares_within_0.3_eV_of_the_conduction_band_bottom_percent": {"Sn 5p": 81, "Cl 3p": 5, "Sr 4d": 1, "the rest": 13}, "shares_of_the_highest_filled_state_percent": {"Cl 3p": 55, "Sn 5s": 42, "Sr 4d": 2, "the rest": 1}, "shares_of_the_lowest_empty_state_percent": {"Sn 5p": 84, "Cl 3p": 3, "the rest": 13}}, "ground_state": {"method": "r²SCAN+rVV10", "program": "our DFT code", "energy_above_hull_meV_per_atom": 112, "magnetic_order": "none"}, "repeats": [{"of": "the analysis of the shells", "report": ["Where the record gives no value, any figure that this repeat has for it isn't a value either.", "Our own script projected VASP's r²SCAN+rVV10 states of our DFT code's structure on free atoms' orbitals, made orthogonal by Löwdin's method, so counts and shares are approximate.", "Filled states per atom, of the shells that this analysis covers, with their centre, and in brackets their mean energies around the 10% and the 90% mark: Sn 5s, 1.9 electrons at −5.21 eV (−8.04 to −0.84); Sn 5p, 1.3 electrons at −5.41 eV (−15.27 to −2.78); Cl 3p, 5.6 electrons at −3.17 eV (−4.39 to −2.29).", "Energies are from the valence-band top, and states are counted down to −17 eV. A shell may have gaps between its marks, and a little weight in a distant band can pull either one far out."]}, {"of": "the analysis of the band edges", "report": ["Where the record gives no value, any figure that this repeat has for it isn't a value either.", "Our own script projected VASP's r²SCAN+rVV10 states of our DFT code's structure on free atoms' orbitals, made orthogonal by Löwdin's method, so counts and shares are approximate.", "States within 0.3 eV of the valence-band top: 52% Cl 3p, 41% Sn 5s, 3% Sn 5p and 2% Sr 4d. The highest filled state itself is 55% Cl 3p, 42% Sn 5s and 2% Sr 4d.", "States within 0.3 eV of the conduction-band bottom: 82% Sn 5p, 5% Cl 3p, 1% Sr 4d and 12% in other orbitals. The lowest empty state itself is 85% Sn 5p, 3% Cl 3p and 12% in other orbitals.", "The analysis covers only Sr 4d, Sn 5s, Sn 5p and Cl 3p, so any other shell, such as the s of Sr, counts among the other orbitals, however large its part."]}], "notes_on_the_results": {"notes": ["Part of Sn 5p lies far down, among the s bands, which pull its lower mark down to −15.3 eV, and can pull its centre too, which comes out at −5.44 eV, so neither is given as a value."]}, "run_times": {"this_property": ["Our DFT code, r²SCAN+rVV10 single point with density of states, 2 runs (6 atoms, 5×5×5 k-mesh, 11×11×11 k-mesh for the density of states): 18 to 20 s each on 16 vCPUs (Intel Xeon).", "Of these, the runs added for the analysis of the shells (methods run: r²SCAN+rVV10) used 4.8 vCPU-minutes.", "Of these, the runs added for the analysis of the band edges (methods run: r²SCAN+rVV10) used 5.3 vCPU-minutes.", "A calculation may also rest on runs that weren't added for it."]}}